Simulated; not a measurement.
{"formula": "HoRu4B4", "space_group": "I4_1/acd", "property": "orbital make-up of the electronic states", "method": {"name": "r²SCAN, with Löwdin's projections of the states", "program": "our DFT code", "known_error": "In our tests on 61 crystals, our DFT code and VASP agreed within 0.05 eV on a centre and 1 point on a share nine times in ten, but another choice of orbitals often changes a share by 10 to 60% of itself, and typically moves a centre by 0.1 eV, or by 0.3 for an early metal's d and 0.7 for a metal's p."}, "notes": ["Our DFT code projects the states on free atoms' orbitals, made orthogonal by Löwdin's method, and our own script averages over energy, so counts and shares are approximate.", "A shell's centre is the mean energy of the middle 80% of its filled states, over all its element's atoms, and its marks are the means around their 10% and 90% points. Its count includes its share of the bonds, so a formally empty shell has one too.", "Energies are from the Fermi level, and states are counted down to −12 eV, or −17 for Ho 5d and B 2p. A shell may have gaps between its marks, so its centre is a mean and needn't be a level. Weight in a distant band can pull a mark far out, and the centre too.", "Densities of states are of both spins, and are converged to about 5%, except beside narrow peaks and in dips. Those at the Fermi level are averaged over about 0.1 eV, so beside a steep edge they take in its tail.", "The rest of the states lies in shells that aren't named, such as most elements' outer s, or in no orbital, as between the atoms. Most metals' empty p shells aren't projected on, so their neighbours' counts and shares take in part of that weight.", "The d shell of Ho is wide enough to take in part of the neighbours' states, so its weight in the filled states and at the Fermi level can be too high.", "The remaining notes are on the crystal's structure and ground state.", "Ho is calculated as trivalent, with its 4f electrons held in the core, so their moment and levels are left out. Its PAW file is pslibrary's, regenerated with an added f projector that was set by agreement with VASP."], "values": {"filled_shells": {"Ho 5d": {"electrons_per_atom": 2.0, "centre_eV": -2.98, "lower_mark_eV": -8.1, "upper_mark_eV": -0.3}, "Ru 4d": {"electrons_per_atom": 7.2, "centre_eV": -2.84, "lower_mark_eV": -6.1, "upper_mark_eV": -0.5}, "B 2p": {"electrons_per_atom": 2.4, "centre_eV": -4.27, "lower_mark_eV": -7.4, "upper_mark_eV": -1.4}}, "states_at_the_fermi_level_per_eV_per_atom": 0.77, "mean_states_per_eV_per_atom_in_ranges_from_the_fermi_level": {"−1.5 to 0 eV": 0.79, "−0.3 to 0 eV": 0.93, "0 to 0.3 eV": 0.37, "0 to 1.5 eV": 0.27}, "shares_at_the_fermi_level_percent": {"Ru 4d": 73, "B 2p": 13, "Ho 5d": 8, "the rest": 6}, "states_at_the_fermi_level_per_eV_per_atom_of_its_element": {"Ho 5d": 0.55, "Ru 4d": 1.26, "B 2p": 0.22}}, "structure": {"origin_choice": 2, "cell": {"a": 7.432, "c": 14.968}, "sites": [["Ho", "8b", 0, 0.25, 0.125], ["Ru", "32g", 0.1152, 0.1014, 0.4366], ["B", "32g", 0.1406, 0.0827, 0.2937]], "relaxed_in": "r²SCAN", "starting_structure": "a calculated one from the Materials Project"}, "ground_state": {"method": "r²SCAN", "program": "our DFT code", "energy_above_hull_meV_per_atom": 0, "magnetic_order_without_4f_moments": "none"}, "notes_on_the_results": {"notes": ["Within 1.5 eV of the Fermi level the density of states, per eV and atom and averaged over about 0.1 eV, is highest (0.95) at −0.20 eV. Within 1.5 eV of the Fermi level it is lowest (0.020) at +0.45 eV."]}, "run_times": {"this_property": ["Our DFT code, r²SCAN single point with density of states (36 atoms, 6×6×6 k-mesh, 10×10×10 k-mesh for the density of states): 53 s on 16 vCPUs (AMD EPYC)."]}}